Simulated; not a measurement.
{"formula": "CsBr", "space_group": "Pm-3m", "property": "relaxed structure and ground state", "method": {"name": "r²SCAN", "program": "dft", "in_general": "The crystal is relaxed with density functional theory in a plane-wave PAW code, using r²SCAN, a meta-GGA functional, with spin. DFT starts from a learned potential's guess (PET-MAD or PET-OMat) where that lies near the starting structure, and from the starting structure too where the guess goes far. A few collinear magnetic orders are tried wherever a moment survives, and the relaxation keeps the starting symmetry unless such an order lowers it. All this is at 0 K, for perfectly ordered crystals, without zero-point energy, spin–orbit coupling, a Hubbard U or long-range dispersion forces."}, "structure": {"cell": {"a": 4.324}, "sites": [["Cs", "1a", 0, 0, 0], ["Br", "1b", 0.5, 0.5, 0.5]], "relaxed_in": "r²SCAN", "starting_structure": "a measured one from the Crystallography Open Database", "before_relaxation": {"space_group": "Pm-3m", "cell": {"a": 4.286}, "sites": [["Cs", "1a", 0, 0, 0], ["Br", "1b", 0.5, 0.5, 0.5]]}}, "values": {"volume_Å3_per_atom": 40.42, "density_g_per_cm3": 4.37, "formation_energy_eV_per_atom": -2.027, "cohesive_energy_eV_per_atom": 3.03, "band_gap_eV": 5.19, "least_direct_gap_eV": 5.19, "magnetic_order": "none"}, "measured": ["Measured at an unlisted temperature: a = 4.286 Å (Wyckoff, Crystal Structures, volume 1, 1963; COD 9008788). That cell is probably in the old kX units, and so may be 0.2% too short. The relaxed volume is 2.7% larger."], "notes_on_the_results": {"notes": ["Relaxed CsBr: space group Pm-3m, 2 atoms in the primitive cell, 40.42 Å³ per atom, 4.37 g/cm³", "Neighbours: Cs has 8 Br at 3.74 Å [CsBr₈ cube]. Br has 8 Cs at 3.74 Å.", "Formation energy: −2.027 eV per atom, from bcc Cs (space group Im-3m) and solid Br₂ (space group Cmce).", "Magnetism: no moments survive from a start with parallel spins.", "Band gap (r²SCAN): 5.19 eV, direct, at Γ. The valence bands are as high at M, to within 0.01 eV."]}, "run_times": {"this_calculation": ["The learned potential PET-MAD, first guess at the structure, which DFT may not use (2 atoms): 14 s on 4 vCPUs (Intel Xeon).", "r²SCAN single point (2 atoms, 108 k-points, spin-polarised): 2 s on 4 vCPUs (Intel Xeon).", "r²SCAN relaxation, 2 runs (2 atoms): 3 s (108 k-points, 4 steps) and 3 s (500 k-points, 3 steps) on 4 vCPUs (Intel Xeon).", "r²SCAN single point with band energies, 2 runs (2 atoms, 108 k-points): 1 s (bands at 48 k-points) and 1 s (bands at 12 k-points) on 4 vCPUs (Intel Xeon).", "Together these used 96 vCPU-seconds."]}}